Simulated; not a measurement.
{"formula": "GaS", "space_group": "R-3m", "property": "point defect", "of": {"defect": "As on S's site"}, "method": {"name": "r²SCAN+rVV10 supercell at one k-point, searched from several starting structures in PBEsol, corrected for its size, and set against HSE06's band edges", "program": "VASP 6.6.1, with our DFT code for the band edges and the permittivity, and pydefect 0.10.1 for the correction", "known_error": "Twenty-four acceptors' levels were 0.26 eV from measured ones on average, and mostly too deep; formation energies were 0.5 eV off for Schottky and Frenkel pairs, nearly all in halides, and a like calculation of neutral oxygen vacancies was 0.8 eV off."}, "notes": ["Charges from +1 to −1 were calculated, in a supercell of 48 atoms whose images lie 10.8 Å apart. There, at one mean-value k-point, away from Γ, VASP relaxed six defect structures with PBEsol, and then, with r²SCAN+rVV10, the best at each charge that the defect held. A relaxation stops, often at its first step in the second functional, once it is predicted to gain under 4 meV more in the first or 8 meV in the second, and that gain is counted. One that runs out of steps may have up to 50 meV left. The size correction (after Kumagai and Oba) uses a static permittivity of 5.4 to 9.5 by axis.", "The remaining notes are on the crystal's structure and ground state.", "A real form can lie above another if it is made at high pressure or temperature. DFT can also misrank two forms, as r²SCAN puts rutile above anatase, and hcp Co above bcc.", "The gap in r²SCAN+rVV10 is typically 20 to 30% too narrow, by our tests."], "caution": "Some of these results are doubtful; see the notes after them.", "values": {"host_band_gap_eV": 2.42, "stable_charges": [0, -1], "transition_levels": [{"charges": "0/-1", "above_valence_band_eV": 0.38, "below_conduction_band_eV": 2.04}], "formation_energy_with_fermi_level_at_valence_band_top_eV": {"0": 1.55, "-1": 1.93}, "formation_energy_with_fermi_level_in_mid_gap_eV": 0.72, "growth_for_these_energies": {"favours_the_defect": "most", "chemical_potentials_from_elements_at_0_K_eV": {"As": -0.35, "S": -1.0}, "in_equilibrium_with": ["solid GaAs from the Materials Project"]}, "unpaired_electrons": {"0": 1, "-1": 0}}, "structure": {"cell": {"a": 3.588, "c": 23.256}, "sites": [["Ga", "6c", 0, 0, 0.0523], ["S", "6c", 0, 0, 0.2351]], "relaxed_in": "r²SCAN+rVV10", "starting_structure": "a calculated one from the Materials Project"}, "ground_state": {"method": "r²SCAN+rVV10", "program": "our DFT code", "energy_above_hull_meV_per_atom": 6, "magnetic_order": "none"}, "notes_on_the_results": {"notes": ["Aligned by the mean electrostatic potential, HSE06's valence-band top lies 0.29 eV below r²SCAN+rVV10's, and its conduction-band bottom 0.18 eV above r²SCAN+rVV10's, whose gap is 1.95 eV with the supercell's settings. Unless it is said below, a deep level stays put while those edges move, so its depth changes by that edge's shift.", "At a charge of 0 the hole has a wide orbital made of the band's own states, so that hole's energy is counted from the valence-band top, and moves with it from r²SCAN to HSE06.", "At a charge of −1, it has 3 Ga at 2.39 Å, where S had 3 Ga at 2.33 Å, and lies 0.3 Å off the site. At a charge of 0, with one unpaired electron, it has 3 Ga at 2.38 Å, where S had 3 Ga at 2.33 Å, and lies 0.3 Å off the site.", "The following capture's numbers are only for information, and aren't settled, since a carrier has a wide orbital, which so small a cell confines. At a charge of 0 the defect can capture an electron from the conduction-band bottom, which frees 2.04 eV. The atoms then move, by 1.2 amu^½ Å in mass-weighted distance, and give 0.11 eV to phonons, so the emission peaks at 1.93 eV. Of that relaxation, 0.05 eV is the correction for the cell's size, mostly for the ions' polarisation beyond it. The motion and its forces are only those within the cell. They relax too little within the cell for the phonons' energy to be told from noise, but by a classical estimate the band is 0.17 eV wide at half its height at 300 K. As it came, that energy is 34 meV, for a Huang–Rhys factor of 3.1, which is only for information. The two states' parabolas cross 8.8 eV up, which is the classical barrier to capture without light. Any error in HSE06's gap passes into these energies.", "With the Fermi level at the valence-band top, the formation energy is 1.61 eV at a charge of +1. By these runs that charge is never stable, and in a larger cell the defect may not keep it.", "With the Fermi level less than 0.48 eV below the conduction-band bottom its energy is below zero, so it would form until it had pushed the Fermi level back.", "Only the nearest neighbours are listed, so longer bonds may be left out. HSE06 often makes so wide a gap too narrow, by a few tenths of an eV or, in the widest, by over 2 eV, so levels may lie further from one edge or both than is given, and one just inside the true gap may be missed. The edges' error also passes into the formation energies of charged states, and of those with a shallow or localised carrier.", "The remaining notes are on the crystal's structure and ground state.", "The crystal lies 6 meV per atom above another structure of this formula, a measured one (COD 9008966) in space group P6_3/mmc."]}, "run_times": {"this_property": ["Our DFT code, r²SCAN single point, 2 runs (4 atoms): 3 s (100 k-points) and 9 s (512 k-points) on 4 vCPUs (Intel Xeon).", "Our DFT code, r²SCAN single point with band energies, 3 runs (4 atoms): from 3 s (100 k-points, bands at 25 k-points) to 5 s (100 k-points, bands at 94 k-points) on 4 vCPUs, summing to 11 s.", "Our DFT code, HSE06 single point with band energies (4 atoms, 100 k-points, bands at 2 k-points): 8 s on 16 vCPUs (AMD EPYC).", "Our DFT code, r²SCAN DFPT Γ-point phonons, permittivity and Born charges with their ground state (4 atoms, 242 k-points, 512-point k-mesh for the density and further k-points of its own for the field's response): 44 s on 4 vCPUs (Intel Xeon 6975P-C).", "pydefect, finite-size charge corrections, 8 runs: 2 to 4 s each on 4 vCPUs, summing to 24 s.", "Its runs, timed or not, include those on the perfect crystal, and any on an element, but not those behind its hull of competing phases."]}}